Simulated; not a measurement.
{"formula": "Ta5GeB2", "space_group": "I4/mcm", "property": "surface energy and work function", "of": {"face": "(1 1 0)", "terminations": ["2 Ta, with Ta2Ge2 at 0.74 Å beneath it as cut", "B, with Ta4B2 at 1.06 Å beneath it as cut"]}, "method": {"name": "r²SCAN on a slab", "program": "dft", "known_error": "In our r²SCAN tests, work functions were 0.2 eV too low on average and up to 0.7 (37 faces of 16 crystals), and five elements' mean surface energies within 21% of measurement; compounds' are untested."}, "notes": ["The surface stress is rough: in our test on one face of a metal, it went from 0.8 to 1.9 N/m with the mesh and the thickness.", "The cut breaks 35.1 Ta–Ta (2.82 to 3.34 Å), 19.5 Ta–B (2.41 to 2.49 Å) and 7.8 Ta–Ge (2.67 Å) bonds per nm², for the two new faces together.", "The slab's two sides differ, so its energy and stress are their means, and any pair of numbers is in the order of the terminations.", "The slab is bare and stoichiometric. A learned potential (PET-OMat) chose its cut and starting positions, from which r²SCAN relaxed it, with its middle held. A reconstruction may have been missed, and no other thickness was tried.", "The values leave out spin–orbit coupling."], "values": {"mean_surface_energy_J_per_m2": 3.09, "work_function_eV": [4.07, 4.78], "mean_tensile_surface_stress_averaged_over_directions_N_per_m": 2.5, "outer_atoms_move_out_from_slab_middle_A": [{"Ta": -0.27}, {"B": -0.41}]}, "structure": {"cell": {"a": 6.248, "c": 11.614}, "sites": [["Ta", "4c", 0, 0, 0], ["Ta", "16l", 0.166, 0.666, 0.1373], ["Ge", "4a", 0, 0, 0.25], ["B", "8h", 0.3803, 0.8803, 0]], "relaxed_in": "r²SCAN", "starting_structure": "a calculated one from the Materials Project", "slab": {"atoms": 48, "thickness_A": 13.3, "surface_cell": {"a": 7.3, "b": 7.3, "gamma": 105.5}}}, "ground_state": {"method": "r²SCAN", "program": "dft", "energy_above_hull_meV_per_atom": 0, "magnetic_order": "none"}, "notes_on_the_results": {"notes": ["Another cut of this face gives 3.14 J/m², as the mean of its two sides."]}, "run_times": {"this_property": ["The learned potential PET-OMat, first guess at the structure, which DFT may not use (16 atoms): 9 s on 4 vCPUs (Intel Xeon).", "The learned potential PET-OMat, screening and relaxations of candidate slabs, 3 runs (at most 112 atoms): from 62 s (1 face) to 4.9 min (13 faces) on 16 vCPUs (Intel Xeon), summing to 7.1 min.", "r²SCAN relaxation in a fixed cell (32 atoms, 36 k-points, cell with vacuum, 5 steps): 3.0 min on 4 vCPUs (Intel Xeon Platinum 8175M).", "r²SCAN relaxation in a fixed cell, 5 runs (cell with vacuum): from 43 s (64 atoms, 25 k-points, 6 steps) to 2.9 min (96 atoms, 20 k-points, 7 steps) on 16 vCPUs, summing to 8.6 min.", "r²SCAN single point, 5 runs: from 69 s (16 atoms, 972 k-points) to 4.2 min (32 atoms, 588 k-points) on 4 vCPUs, summing to 12 min.", "r²SCAN single point, 7 runs: from 35 s (16 atoms, 960 k-points) to 4.7 min (32 atoms, 480 k-points) on 16 vCPUs, summing to 16 min.", "Together these used 9.4 vCPU-hours.", "These runs were for 6 cuts of its faces together."]}}